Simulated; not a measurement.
{"what": "The least recoil energy that knocks HfF off a surface, as in sputtering and in the ion step of plasma atomic layer etching", "surface": "a rearranged form of fluorinated monoclinic HfO₂(-111), with F, then modified (O replaced by 2 F: 4 in the cell, or 3.1 per nm²)", "kick": "It's given to the group HfF, led by its Hf, with ligands that it shared with its neighbours, along the outward normal. All its atoms get the same velocity, whereas a real collision usually hits one. Of a recoil of the Hf alone, only 90% would be the motion of the group as a whole, so its threshold could be quite different.", "series": "Other records change the material, its ending, the modifier, its coverage, the kicked atoms or the angle.", "method": "Born–Oppenheimer molecular dynamics in plane-wave PAW DFT, with r²SCAN in VASP, a cutoff of 400 eV and no dipole correction. It has Γ alone, Gaussian smearing of 0.08 eV, whose free energy it follows, and the PAW files F, Hf_pv and O.", "search": "The kicked atoms are given one common velocity, and the rest start still, at 0 K. Velocity Verlet moves them on VASP's forces, with no thermostat and a time step that keeps each move under about 0.1 Å. As bonds stretch, the electrons are solved again from spin-polarised starts, and a lower state is taken. A trial near the threshold then goes back to about where that state became the lower. The energy that it still gains is added to the outward motion of the kicked atoms and their ligands. A trial ends once the leading atom has turned back, or has come clear, with whatever it carries, by 2.5 Å more than the covalent radii's sum and at least 4 Å, or by 0.8 Å less once it's over the whole slab and pulled by under 0.2 eV/Å. One that does neither in 1.6 ps or 700 steps, or that nears the slab's next image, counts as not leaving. One that is clear counts as leaving if it has energy to spare. That is its kinetic energy along the normal, less the binding that remains and the numerical drift of the total energy, of which a hot molecule, or one with atoms that weren't kicked, is charged only its rise's share. The binding comes from the slab and the fragment calculated apart, each neutral and as it stands. Kicks are tried until one that takes it off and one that doesn't lie within 6%. That assumes that a stronger kick never does less, which can fail where the atom runs into others or can take them with it.", "limits": "This is one site and one direction, and counts only the first flight. What leaves is taken to be neutral, and the electrons stay in their lowest state that was found. Their total spin is free to change, which a real flight may be too quick for, and would then cost more. There are no vibrations, which would spread the threshold, and no spin–orbit coupling, which would lower it for a heavy open-shell atom. It isn't the ion energy at which sputtering begins, since an ion passes on only part of its energy, and that has to be turned outwards.", "check_against_measurements": "Three thresholds in r²SCAN were checked against electron-beam damage. A threshold's largest part is the energy to free an atom, which was checked by 24 elements' cohesive energies, without zero-point or spin–orbit terms. In r²SCAN those are a mean of 0.36 eV (6%) off, and the differences between elements 0.51 eV (25%), of which 94% have the right sign. The three thresholds meet the marks that were set beforehand, and those differences miss theirs, of 20%. Neither check has a surface of this sort, so it's unchecked.", "slab": "Hf₃₆F₅₆O₄₄, over 131 Å². The slab was cut from the bulk crystal, with 3 trilayers, of which the lowest is held. Some of the top layer's O were each exchanged for two F, at places that were sought with the learned potential PET-MAD and ranked in r²SCAN+rVV10. That layer is an oxyfluoride, with about a quarter of the F below the surface. Its back has the same ending, which is held too. All that, and any count in its name, describes the surface as it was first made. A further search with nothing added, on learned potentials and then in DFT, found a rearranged form, which is the start here. Its energy against the first, in eV a cell, is -1.99 in r²SCAN+rVV10, -4.45 in RPBE and -2.62 in rev-vdW-DF2. Back bonds broken: 9 Hf–O and 16 Hf–F. New ones: 8 Hf–F and 11 Hf–O. Some F has gone into the slab, down to 4.9 Å under its top cation. A real surface needn't have this form. The modified layer is the lowest, in r²SCAN+rVV10 in our DFT code, of those that learned potentials proposed after 6,985 trial structures. A plasma leaves a layer that is less ordered, and often thicker. Its lattice is r²SCAN+rVV10's, from our DFT code. Its free atoms were relaxed in r²SCAN in VASP, to a largest force of 0.03 eV/Å.", "threshold_in_r²SCAN": {"no_threshold": "The search was stopped unfinished, for want of computing time. A kick of 30.39 eV took the Hf off, as HfF₃O. The threshold may be much lower."}, "the_kicked_atoms": {"about": "In r²SCAN, before the kick. Bonds are judged by distance, up to 1.25 times the covalent radii's sum, but none is counted between a compound's cations, and only one for an H on a non-metal. Bader's charges scatter by about 0.1 e between like atoms.", "kicked_mass_Da": 197.5, "depth_of_the_Hf_under_the_highest_atom_Å": 5.22, "bonds_to_the_rest_Å": {"Hf–O": [2.0, 2.16, 2.17], "Hf–F": [2.03, 2.24, 2.26, 2.39], "F–Hf": [2.18]}, "bonds_within_the_group_Å": {"Hf–F": [2.01]}, "in_the_way": "Going straight, a kicked Hf would pass 1.62 Å from F 128. They're 2.26 Å apart at rest, and their covalent radii sum to 2.32. That atom is carried off too.", "Bader_charges_e": {"the_kicked_Hf": 2.72, "the_whole_group": 2.0, "mean_of_the_atoms_that_hold_it": {"F": -0.75, "Hf": 2.77, "O": -1.31}}, "the_slab's_gap_on_these_k_points_eV": 5.08}, "frozen_removal_energy": {"about": "The energy to take the kicked atoms far away with every atom frozen, theirs and the slab's, as single points on the r²SCAN structure. The slab and the free atoms are each neutral, and each the lowest that a few starting spins led to. The other methods start from r²SCAN's electronic states, and only rVV10 has long-range dispersion. Nothing relaxes, so it's more than a desorption energy.", "eV": {"r²SCAN": 21.49, "r²SCAN+rVV10": 21.94, "PBEsol": 21.12, "RPBE": 18.51, "HSE06": 21.36}, "the_methods": "agree that it costs energy", "spread_eV": 3.44, "spread_%_of_r²SCAN's": 16.0, "moments_in_r²SCAN_μB": {"free HfF": 1, "the slab that is left": 3.0}}, "trials_in_r²SCAN": [{"kick_eV": 19.2, "outcome": "Hf₂F₆O comes clear, but would fall back", "after_fs": 1217, "steps_calculated": 448, "highest_rise_of_the_group's_centre_Å": 9.12, "binding_that_remains_eV": 0.08, "spare_eV": -0.65, "drift_of_the_total_energy_%_of_the_kick": 13.7}, {"kick_eV": 22.33, "outcome": "Hf₂F₆O comes clear, but would fall back", "after_fs": 756, "steps_calculated": 302, "highest_rise_of_the_group's_centre_Å": 9.63, "binding_that_remains_eV": 0.05, "spare_eV": -0.58, "drift_of_the_total_energy_%_of_the_kick": 8.6}, {"kick_eV": 30.39, "outcome": "HfF₃O leaves", "after_fs": 243, "steps_calculated": 131, "highest_rise_of_the_group's_centre_Å": 9.09, "kinetic_energy_along_the_normal_eV": 13.63, "binding_that_remains_eV": 1.32, "spare_eV": 11.8, "drift_of_the_total_energy_%_of_the_kick": 2.2}], "the_slowest_flight_that_left": {"about": "In r²SCAN, after the kick of 30.39 eV. The rise, the kinetic energy and the pull are along the normal, for the centre of mass of the kicked atoms with any ligands that hung on them, less any that have broken away. Their moment is that within the PAW spheres, which hold only part of it.", "columns": ["fs", "rise_Å", "kinetic_energy_eV", "the_cell's_potential_energy_eV", "pull_back_eV_per_Å", "moment_μB"], "rows": [[9.62, 0.52, 28.55, 1.76, 6.0, 0.0], [20.01, 1.05, 24.83, 4.11, 7.14, 0.0], [31.11, 1.58, 21.65, 5.3, 4.98, 0.0], [41.83, 2.06, 19.51, 6.0, 4.03, 0.0], [53.14, 2.54, 17.84, 6.63, 2.54, 0.0], [66.12, 3.07, 17.09, 7.98, 1.56, 0.0], [77.67, 3.54, 15.44, 8.69, 5.29, 0.0], [91.49, 4.05, 12.41, 10.06, 6.01, 0.0], [105.88, 4.52, 10.29, 10.8, 1.38, 0.0], [122.05, 5.04, 10.38, 11.74, 1.44, 0.0], [136.83, 5.5, 10.06, 11.97, -0.89, 0.02], [153.6, 6.04, 11.11, 11.8, -2.48, 0.01], [168.55, 6.54, 12.0, 11.44, -0.35, 0.0], [182.63, 7.02, 11.76, 11.86, 0.67, 0.01], [197.96, 7.54, 12.17, 12.59, -2.79, 0.0], [212.54, 8.06, 13.45, 13.16, -0.12, 0.0], [227.32, 8.59, 11.96, 13.8, 4.78, 0.02], [240.96, 9.03, 10.09, 13.39, 2.32, 0.01]], "hardest_pull_eV_per_Å": 7.4, "at_a_rise_of_Å": 0.87, "as_HfF₃O_comes_clear": {"angle_from_the_normal_deg": 11, "kinetic_energy_of_its_sideways_motion_eV": 0.48, "kinetic_energy_of_its_rotation_and_vibration_eV": 0.88, "kinetic_energy_of_the_slab_eV": 2.76, "largest_move_of_an_atom_of_the_slab_Å": 1.93}}, "tests_of_the_method": {"The frozen removal energy in r²SCAN on a shifted 2×2 mesh": {"eV": 21.49, "difference_eV": 0.0, "difference_%": 0.0}}, "structure": {"about": "In Å, with atoms counted from 0.", "cell": [[11.87, 0.0, 0.0], [-4.945, 11.033, 0.0], [0.0, 0.0, 27.5]], "symbols": ["F", "F", "F", "F", "F", "F", "F", "F", "F", "F", "F", "F", "F", "F", "F", "F", "F", "F", "Hf", "Hf", "Hf", "O", "O", "O", "Hf", "Hf", "Hf", "Hf", "Hf", "Hf", "F", "F", "F", "Hf", "Hf", "Hf", "F", "F", "F", "O", "O", "O", "O", "O", "O", "O", "O", "O", "O", "O", "O", "O", "O", "O", "O", "O", "O", "Hf", "Hf", "Hf", "O", "O", "O", "Hf", "Hf", "Hf", "Hf", "Hf", "Hf", "O", "O", "O", "Hf", "Hf", "Hf", "O", "O", "O", "O", "O", "O", "O", "O", "O", "O", "O", "O", "F", "Hf", "Hf", "Hf", "F", "Hf", "Hf", "Hf", "Hf", "Hf", "Hf", "O", "Hf", "Hf", "Hf", "F", "O", "F", "O", "F", "F", "F", "F", "F", "O", "F", "F", "F", "F", "F", "F", "F", "F", "F", "F", "F", "F", "O", "F", "F", "F", "F", "F", "F", "F", "F", "F", "F", "F"], "positions": [[-1.868, 9.308, 2.0], [3.736, 5.632, 2.0], [9.338, 1.95, 2.002], [0.893, 5.012, 2.549], [6.496, 1.331, 2.55], [7.156, 8.689, 2.55], [2.478, 2.904, 2.79], [3.136, 10.257, 2.793], [8.741, 6.584, 2.793], [-0.059, 2.375, 2.91], [6.208, 6.051, 2.912], [0.603, 9.726, 2.913], [7.902, 3.656, 3.112], [2.297, 7.333, 3.113], [-3.308, 11.009, 3.113], [10.588, 0.273, 3.436], [4.982, 3.952, 3.436], [-0.624, 7.63, 3.437], [-1.566, 9.832, 3.786], [9.644, 2.478, 3.787], [4.039, 6.155, 3.787], [4.238, 0.622, 3.831], [-1.368, 4.301, 3.831], [4.898, 7.978, 3.832], [0.721, 3.875, 4.045], [6.986, 7.552, 4.046], [6.326, 0.195, 4.047], [3.796, 2.488, 4.232], [4.457, 9.844, 4.234], [-1.809, 6.166, 4.234], [2.743, 4.551, 4.499], [8.348, 0.873, 4.5], [-2.862, 8.229, 4.502], [1.144, 7.705, 4.713], [6.749, 4.027, 4.713], [0.484, 0.349, 4.714], [1.806, 2.053, 4.871], [8.072, 5.729, 4.874], [2.467, 9.407, 4.875], [5.873, 2.157, 4.941], [0.267, 5.835, 4.941], [6.533, 9.512, 4.942], [-0.677, 2.062, 5.205], [5.588, 5.74, 5.205], [-0.017, 9.419, 5.206], [8.494, 3.226, 5.455], [2.889, 6.904, 5.455], [-2.716, 10.583, 5.456], [4.46, 10.26, 6.17], [3.798, 2.885, 6.178], [-1.808, 6.57, 6.166], [6.615, 0.192, 6.526], [1.005, 3.829, 6.454], [7.236, 7.534, 6.51], [0.868, 7.613, 6.805], [0.235, 0.3, 6.783], [6.47, 3.931, 6.805], [5.538, 1.948, 7.057], [6.132, 9.328, 7.09], [-0.108, 5.633, 7.035], [4.22, 0.432, 7.26], [4.844, 7.765, 7.292], [-1.363, 4.075, 7.287], [0.367, 9.658, 7.358], [5.956, 5.979, 7.318], [-0.305, 2.281, 7.24], [-2.671, 10.839, 7.488], [2.904, 7.135, 7.505], [8.537, 3.511, 7.522], [-1.566, 9.031, 7.547], [9.639, 1.706, 7.544], [4.004, 5.318, 7.511], [8.38, 0.107, 7.775], [2.73, 3.785, 7.704], [-2.901, 7.51, 7.746], [2.443, 9.165, 8.082], [1.749, 1.858, 8.157], [8.018, 5.532, 8.028], [7.255, 1.964, 8.307], [-3.968, 9.325, 8.217], [1.582, 5.533, 8.236], [5.173, 10.283, 8.601], [0.42, 10.095, 9.358], [2.678, -0.134, 9.556], [8.888, 3.693, 9.611], [3.191, 7.091, 9.578], [-3.305, 7.419, 9.772], [0.718, 7.48, 9.821], [2.136, 9.024, 10.182], [7.814, 5.52, 10.151], [1.517, 1.552, 10.279], [6.355, 8.695, 10.52], [6.547, -0.047, 13.906], [5.132, 10.699, 10.609], [-7.229, 9.249, 14.284], [-3.475, 9.32, 10.599], [7.676, 2.074, 10.517], [1.751, 5.793, 10.585], [9.694, 1.633, 10.944], [-1.481, 3.548, 11.299], [4.887, 7.138, 10.878], [-0.646, 10.983, 10.92], [6.637, 6.168, 11.691], [0.227, 0.025, 10.376], [4.417, 2.831, 8.571], [5.961, 6.323, 9.344], [-0.272, 2.524, 9.34], [-1.211, 6.467, 8.538], [-1.451, 9.101, 11.148], [-3.825, 8.772, 12.365], [-0.125, 4.855, 10.336], [3.08, 11.085, 9.859], [-6.511, 10.435, 12.631], [-3.598, 3.429, 11.959], [1.415, 5.042, 12.282], [-2.382, 5.468, 11.333], [-1.306, 3.731, 13.141], [0.414, 2.535, 11.646], [6.507, 3.839, 10.22], [1.033, 9.896, 11.716], [-6.872, 7.735, 12.9], [-9.402, 12.093, 12.346], [-0.171, 11.527, 12.87], [2.063, 7.488, 11.727], [-7.841, 9.0, 10.848], [3.781, 5.502, 11.334], [3.426, 1.891, 10.889], [-5.626, 9.719, 15.131], [-2.696, 11.14, 11.854], [2.25, 3.784, 9.835], [5.742, 1.366, 10.508], [6.319, 1.419, 15.04], [-8.373, 10.837, 14.934], [-7.91, 7.999, 15.497], [5.563, -1.392, 14.756], [-8.991, 9.472, 13.178]], "held_atoms": [0, 1, 2, 3, 4, 5, 6, 7, 8, 9, 10, 11, 12, 13, 14, 15, 16, 17, 18, 19, 20, 21, 22, 23, 24, 25, 26, 27, 28, 29, 30, 31, 32, 33, 34, 35, 36, 37, 38, 39, 40, 41, 42, 43, 44, 45, 46, 47], "kicked_atoms": [90, 117], "direction_of_the_kick": [0, 0, 1], "moves_of_over_0.2_Å_by_the_end_of_the_trial_at_30.39_eV": {"O 76": [0.04, 0.06, -0.43], "O 83": [0.13, 0.04, 0.23], "Hf 90": [-0.18, -1.12, 9.15], "F 91": [0.66, 1.81, 0.11], "Hf 93": [-0.2, 0.1, 0.08], "Hf 94": [0.04, 0.06, 0.3], "Hf 95": [0.26, -0.08, -0.03], "Hf 96": [-0.14, 0.17, -0.01], "Hf 97": [0.16, -0.13, 0.01], "O 98": [-0.22, 0.03, -0.32], "Hf 99": [-0.02, 0.03, -0.45], "Hf 100": [-0.06, -0.06, 0.21], "Hf 101": [0.22, -0.12, -0.1], "O 103": [-0.37, 0.24, 8.05], "O 105": [-0.04, 0.2, 0.05], "F 106": [-0.15, 0.22, 0.07], "F 109": [0.01, -0.2, -0.12], "O 111": [-0.16, -0.1, 0.09], "F 112": [-0.24, 0.08, 0.27], "F 113": [0.25, 0.03, -0.03], "F 116": [0.75, -1.21, -0.94], "F 117": [1.27, -0.22, 8.56], "F 118": [-0.06, 0.14, 0.23], "F 121": [-0.18, 0.13, -0.04], "F 122": [-0.15, -0.26, -0.08], "F 123": [0.25, 0.01, 0.05], "F 125": [0.16, -0.11, 0.12], "F 126": [-1.18, -1.19, 6.9], "F 127": [0.06, -1.28, -0.18], "F 128": [-0.77, -1.54, 7.76], "F 129": [0.16, 0.13, -0.14], "F 130": [-0.26, 0.2, -0.1], "F 131": [-0.15, 0.11, -0.27], "F 132": [-0.19, -0.06, 0.33], "F 133": [-0.56, 0.11, -0.24], "F 134": [-0.22, 0.0, -0.05], "F 135": [0.12, 0.17, 0.03]}}, "run_times": ["r²SCAN relaxation in VASP (136 atoms): 901 s on 32 vCPUs (AMD EPYC).", "single point in VASP (r²SCAN), 7 runs (127 to 136 atoms): 321 to 2,429 s each on 32 vCPUs (AMD EPYC, Intel Xeon).", "single points of a free atom or molecule in VASP, in several spin states (r²SCAN), 4 runs (2 to 9 atoms): 100 to 715 s each on 16 vCPUs (AMD EPYC, Intel Xeon).", "a leg of a r²SCAN trajectory in VASP, 28 runs (136 atoms): 1,361 to 8,570 s each on 32 vCPUs (AMD EPYC, Intel Xeon).", "single points in VASP (r²SCAN, r²SCAN+rVV10, PBEsol, RPBE), 2 runs (134 to 136 atoms): 371 to 1,722 s each on 32 vCPUs (AMD EPYC, Intel Xeon).", "single points of a free atom or molecule in VASP, in several spin states (r²SCAN, r²SCAN+rVV10, PBEsol, RPBE) (2 atoms): 143 s on 16 vCPUs (Intel Xeon).", "r²SCAN single point in VASP, with Bader's charges by critic2 (136 atoms): 279 s on 32 vCPUs (Intel Xeon).", "single points in VASP (r²SCAN, HSE06), 2 runs (134 to 136 atoms): 1,694 to 5,587 s each on 32 vCPUs (AMD EPYC).", "single points of a free atom or molecule in VASP, in several spin states (r²SCAN, HSE06) (2 atoms): 141 s on 16 vCPUs (Intel Xeon)."]}